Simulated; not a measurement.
{"formula": "LaNi5Ga2", "space_group": "Immm", "property": "electric field gradients and quadrupole couplings", "method": {"name": "r²SCAN", "program": "our DFT code", "known_error": "In our tests on 74 crystals, 83 quadrupole couplings of various elements lay typically 10% from the measured ones, and within 25% four times in five, though small ones can be far off."}, "notes": ["The gradients are for atoms at rest. Vzz is the tensor's principal value of largest size. A coupling is the size of eQVzz/h, for the isotope's tabulated quadrupole moment Q (Stone, IAEA, INDC(NDS)-0833, 2021). A site's number counts its element's sites in the structure's order."], "caution": "Some of these results are doubtful; see the notes after them.", "values": {"sites": {"La": {"Vzz_1e21_V_per_m2": -2.57, "asymmetry": 0.3, "isotope": "139La", "quadrupole_coupling_size_MHz": 12.8, "highest_NQR_line_MHz": 2.72}, "Ni1": {"Vzz_1e21_V_per_m2": 0.71, "asymmetry": 0.93, "isotope": "61Ni", "quadrupole_coupling_size_MHz": 2.78, "highest_NQR_line_MHz": 1.58}, "Ni2": {"Vzz_1e21_V_per_m2": -0.37, "asymmetry": 0.3, "isotope": "61Ni", "quadrupole_coupling_size_MHz": 1.46, "highest_NQR_line_MHz": 0.74}, "Ga": {"Vzz_1e21_V_per_m2": 3.27, "asymmetry": 0.07, "Vzz_axis": "along a", "isotope": "69Ga", "quadrupole_coupling_size_MHz": 13.5, "highest_NQR_line_MHz": 6.76}}}, "structure": {"cell": {"a": 3.735, "b": 6.567, "c": 9.495}, "sites": [["La", "2a", 0, 0, 0], ["Ni", "2d", 0.5, 0, 0.5], ["Ni", "8l", 0, 0.1847, 0.3643], ["Ga", "4j", 0.5, 0, 0.2591]], "relaxed_in": "r²SCAN", "starting_structure": "a calculated one from the Alexandria database"}, "ground_state": {"method": "r²SCAN", "program": "our DFT code", "energy_above_hull_meV_per_atom": 113, "magnetic_order": "none"}, "notes_on_the_results": {"notes": ["By Löwdin's projections, Ga's p orbital along the axis of Vzz holds 0.80 electrons, and the two across it 0.88 each on average. These counts move charge from anions to cations, so they compare only between sites with like neighbours, and to about 0.03 electron. In our tests an imbalance of under 0.2 electron followed the gradient poorly.", "The gradient at Ni1 and Ni2 is less sure than the known error says. In our repeats of gradients over 0.3 × 10²¹ V/m² that passed our other checks, our DFT code's and VASP's sizes differed by over a quarter at 17 of 48 sites of Ni and 12 of 44 of Ir, against 4% of all others.", "At La, Ni1 and Ni2, a coarser mesh of k-points may change the gradient by up to a quarter, or by 0.04 × 10²¹ V/m² where it is small.", "Where the asymmetry is near 1, Vzz's sign and axis say little."]}, "run_times": {"this_property": ["Our DFT code, r²SCAN single point with electric field gradients, 2 runs (8 atoms): 13 s (1,728 k-points) and 41 s (3,645 k-points) on 16 vCPUs.", "Our DFT code, r²SCAN single point (8 atoms, 864 k-points): 75 s on 4 vCPUs (Intel Xeon).", "Together these used 19 vCPU-minutes."]}}